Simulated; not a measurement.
{"formula": "Sr6SeS5", "space_group": "C2/m", "property": "point defect", "of": {"defect": "interstitial Se"}, "method": {"name": "HSE06 supercell at one k-point, with the atoms held where r²SCAN+rVV10 left them after a search in PBEsol, and corrected for its size", "program": "VASP 6.6.1, with our DFT code for the band gap and the permittivities, and pydefect 0.10.1 for the correction"}, "notes": ["Charges from +2 to −2 were calculated, in a supercell of 48 atoms whose images lie 11.3 Å apart. There, at one mean-value k-point, away from Γ, VASP relaxed 22 defect structures with PBEsol, and then, with r²SCAN+rVV10, the best at each charge that the defect held. A relaxation stops, often at its first step in the second functional, once it is predicted to gain under 4 meV more in the first or 8 meV in the second, and that gain is counted. One that runs out of steps may have up to 50 meV left. The size correction (after Kumagai and Oba) uses a static permittivity of 10.3.", "Only its likeliest places were calculated, so a lower one may have been missed. Only the nearest neighbours are listed, so longer bonds may be left out.", "The remaining notes are on the crystal's structure and ground state.", "The gap in r²SCAN+rVV10 is typically 20 to 30% too narrow, by our tests."], "caution": "Some of these results are doubtful; see the notes after them.", "structure": {"cell": {"a": 7.416, "b": 12.844, "c": 7.414, "beta": 109.48}, "sites": [["Sr", "4i", 0.2543, 0, 0.7466], ["Sr", "8j", 0.2464, 0.3306, 0.7477], ["Se", "2a", 0, 0, 0], ["S", "2d", 0, 0.5, 0.5], ["S", "4g", 0, 0.3333, 0], ["S", "4h", 0, 0.1659, 0.5]], "relaxed_in": "r²SCAN+rVV10", "starting_structure": "a calculated one from the Alexandria database"}, "values": {"host_band_gap_eV": 3.35, "stable_charges": [2, 0], "further_charges_may_be_stable": true, "transition_levels": [{"charges": "+2/0", "above_valence_band_eV": 0.38, "below_conduction_band_eV": 2.97}]}, "ground_state": {"method": "r²SCAN+rVV10", "program": "our DFT code", "energy_above_hull_meV_per_atom": 4, "magnetic_order": "none"}, "notes_on_the_results": {"notes": ["VASP then ran HSE06 on five of the defect's structures and on the perfect cell, with the atoms held. Those are the states that were stable in r²SCAN or might become so, and the hybrid hasn't tested any other charge. The valence-band top is the perfect cell's highest level, moved by r²SCAN's step from its k-point to the true top, and the gap of 3.4 eV is HSE06's by our DFT code.", "As the Fermi level rises through the gap, the defect's charge goes from +2 to 0. (+2/0) lies 0.38 eV above the valence-band top and 2.97 eV below the conduction-band bottom. It takes more than one electron at once, but there the charge +1 lies 0.10 eV higher, so near that a negative U isn't shown. No negative state was found to be stable in the gap (though the crossing (0/−2) lies only 0.11 eV inside the conduction band).", "Counting from the valence-band top, the study from r²SCAN+rVV10's energies, in the same gap, has (+2/0) at 0.41 eV.", "At a charge of 0, it has 1 S at 2.23 Å, and one S atom has moved 1.1 Å away from it. At a charge of +2, it has 2 S at 2.43 Å, 1 Se at 2.59 Å and 1 Sr at 2.78 Å, and one Sr atom has moved 0.9 Å away from it.", "HSE06 often makes so wide a gap too narrow, by a few tenths of an eV or, in the widest, by over 2 eV, so levels may lie further from one edge or both than is given, and one just inside the true gap may be missed."], "on_the_method": {"known_error": "This sort of defect wasn't checked systematically, but donors' levels deeper than 0.1 eV were 0.3 eV from measured ones on average, and anion vacancies' 0.5 eV."}}, "run_times": {"this_property": ["Our DFT code, r²SCAN single point, 2 runs (12 atoms): 9 s (3×3×3 k-mesh) and 21 s (5×5×5 k-mesh) on 4 vCPUs (AMD EPYC).", "Our DFT code, r²SCAN single point with band energies (12 atoms, 3×3×3 k-mesh, bands at 77 k-points): 9 s on 16 vCPUs (AMD EPYC).", "Our DFT code, r²SCAN single point with band energies, 2 runs (12 atoms, 3×3×3 k-mesh): 11 s (bands at 17 k-points) and 13 s (bands at 18 k-points) on 4 vCPUs (AMD EPYC).", "Our DFT code, HSE06 single point with band energies, 2 runs (12 atoms, 3×3×3 k-mesh): 45 s (bands at 3 k-points) and 54 s (bands at 1 k-point) on 16 vCPUs (AMD EPYC).", "Our DFT code, r²SCAN single point with band energies (12 atoms, 4×4×4 k-mesh, bands at 4 k-points): 11 s on 4 vCPUs (AMD EPYC).", "Our DFT code, r²SCAN DFPT Γ-point phonons, permittivity and Born charges with their ground state (12 atoms, 3×3×3 k-mesh, further k-points of its own for the field's response): 36 s on 16 vCPUs (AMD EPYC).", "pydefect, finite-size charge corrections, 22 runs: 1 to 3 s each on 4 vCPUs, summing to 46 s.", "Its runs, timed or not, include those on the perfect crystal, and the semilocal search for the defect's structures."]}}